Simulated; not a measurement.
{"title": "CH₃Cl breaking its C–Cl bond, on bare β-Si₃N₄(0001)", "sort": "an etchant's dissociation", "process": "chemical etching, by neutral molecules or atoms in a vacuum, with no ions, light or solvent", "equation": "the surface + CH₃Cl(g) → CH₃ (on 1 N) + Cl (on 1 Si)", "notation": "A star marks an atom that is bound to the rest of the solid, a dot a dangling bond, and (g) one molecule or atom in the gas.", "surface": "bare β-Si₃N₄(0001).", "molecules": ["CH₃Cl, chloromethane"], "series": [{"series": "A molecule breaks one of its bonds on a bare surface (the surface: bare β-Si₃N₄(0001))", "what_changes": "the etchant", "here": "CH₃Cl"}, {"series": "A molecule breaks one of its bonds on a bare surface (the etchant: CH₃Cl)", "what_changes": "the surface and its site", "here": "bare β-Si₃N₄(0001)"}], "method": {"slab": "The slab was cut from the bulk crystal, with five atomic planes. Its lowest layers are held at the bulk's places, and their cut bonds are capped with H. Its top was annealed with the learned potential PET-MAD-S 1.6, and r²SCAN+rVV10 then chose among several forms. For this record DFT relaxed all but the 60 held atoms of the slab's 123 (Si₄₅N₆₀H₁₈), in a periodic cell of 13.16 by 13.16 Å at 120° (1.50 nm²) that is 22.5 Å high.", "dft": "Plane-wave PAW DFT, with a cutoff of 510 eV (around which the plane waves fade out), the Γ point alone, Gaussian smearing of 0.01 eV and a dipole correction. Each gas is one molecule in a box, at the same cutoff. Structures were converged on r²SCAN+rVV10's own forces, to 0.03 eV/Å unless a doubt says otherwise, by our optimiser, in which a learned potential only chooses the next point. Each energy is then a single point with a search for lower electronic states, magnetic ones included. The values in HSE06-D3(BJ), rev-vdW-DF2, RPBE and ωB97M-V are such single points on r²SCAN+rVV10's structures, and not those methods' own minima or saddles. RPBE has no dispersion term, so can put a state that dispersion binds, as it does a large adsorbed molecule, far too high.", "search": "Paths were searched with the potential PET-MAD (PET-MAD-S 1.6, learned from r²SCAN without spin), with D3(BJ) added. From 8 choices of reacting atoms it relaxed 107 poses with the bonds half made, tried to climb from 19 of them to saddles, and drove the bonds from 10 other starts, and found 27 paths, repeats included. 6 of the lowest paths were then tried in DFT. The record gives one that runs downhill from the gas if there is one, and otherwise the lowest, preferring those without side reactions. Each saddle has a negative curvature in DFT, and was followed down on both sides. A lower path, or another reaction altogether, may exist. Any barrier between the gas and the path's start wasn't searched for in DFT. Beside those counts, a second search from 31 new starts, with another learned potential, offered DFT two further paths. The lowest product was sought from poses of the whole gas, and then by 422 relaxations in another learned potential, with the fragments set down at random sites or as in like cases' products. DFT relaxed 3 of the forms that those searches gave. The times that are listed leave out those searches' runs on the potentials.", "zero_point_terms": "They are harmonic, from the vibrations of 11 atoms at and around the reacting bonds, with all the others held.", "warnings": "The optimiser's points go through the program's interface for dynamics, which can warn of a trajectory's energy whenever the search jumps to an unrelated structure. A real change of electronic state at a given structure shows against its single point, and is then listed as a doubt."}, "known_errors": ["This sort of step hasn't been checked against measurements. Where 17 saddles from the same search were set against experiments, mostly for small molecules on silicon and metals, r²SCAN+rVV10's energy from the gas was off by 0.38 eV on average (70% of their mean size), and too low in 16.", "In a random 44 steps with a whole barrier, a harder search from another seed moved that by a mean 0.04 eV (3%), and lowered no highest saddle by over 0.05 eV, but in two it found only a barrier 0.3 or 0.5 eV (5 or 48%) higher. Of eight with a partial or stray path, it lowered one by 1.05 eV (75% of those barriers' mean). Of 11 with no barrier, it gave a saddle in one. ", "Energies are electronic ones, extrapolated to no smearing, with no zero-point, thermal or entropy terms and no spin–orbit coupling. They hold for this slab and coverage, and the slab's size wasn't varied for this case.", "The usual search tries only some starts, at nearby pairs of sites, so for a dissociation it can miss a much easier route, such as an attack from another side or by a farther atom."], "doubts": ["This is the cleaved face, whose threefold Si and twofold N atoms have states in the gap. The crystal's own narrow channels run straight through the slab, to its held back."], "reacting_bonds": {"mechanism_searched": "One C–Cl bond parts. The halves were drawn towards open atoms of the surface, but are free to end anywhere, or to part further.", "site_and_mechanism": "with Cl drawn to Si and C to N", "bonds_to_break": ["Cl128–C124"], "pairs_that_the_search_drew_together": ["Si85–Cl128", "N99–C124"]}, "outcome": "One saddle was found on the path. The lowest product found with no other bond of the gas parted is another form of CH₃ (on 1 N) + Cl (on 1 Si).", "values": [{"quantity": "barrier", "definition": "The energy of the saddle less that of the path's start.", "eV": {"r²SCAN+rVV10": 0.93, "HSE06-D3(BJ)": 1.04, "rev-vdW-DF2": 0.9, "RPBE": 1.16, "ωB97M-V": 1.11}, "agreement": "The slab's 4 methods with dispersion span 0.21 eV, or 23% of r²SCAN+rVV10's value.", "zero_point_term_to_add_eV": {"r²SCAN+rVV10": -0.04}}, {"quantity": "saddle's energy from the gas", "definition": "The energy of the saddle less that of the reactants apart. It's negative where the saddle lies below the gas's level.", "eV": {"r²SCAN+rVV10": -0.24, "HSE06-D3(BJ)": -0.15, "rev-vdW-DF2": -0.12, "RPBE": 0.82, "ωB97M-V": -0.05}, "agreement": "The slab's 4 methods with dispersion agree on the sign, and span 0.19 eV, or 79% of r²SCAN+rVV10's value. RPBE, without dispersion, has the opposite sign to r²SCAN+rVV10.", "zero_point_term_to_add_eV": {"r²SCAN+rVV10": 0.02}}, {"quantity": "reverse barrier", "definition": "The energy of the saddle less that of the path's end.", "eV": {"r²SCAN+rVV10": 2.47, "HSE06-D3(BJ)": 2.62, "rev-vdW-DF2": 2.43, "RPBE": 2.56, "ωB97M-V": 2.66}, "agreement": "The slab's 4 methods with dispersion span 0.23 eV, or 9% of r²SCAN+rVV10's value.", "zero_point_term_to_add_eV": {"r²SCAN+rVV10": -0.06}}, {"quantity": "adsorption energy", "definition": "The energy of the path's start less that of the reactants apart. It's negative where the gas binds, before it reacts. Only places near the reacting sites were searched.", "eV": {"r²SCAN+rVV10": -1.16, "HSE06-D3(BJ)": -1.2, "rev-vdW-DF2": -1.01, "RPBE": -0.34, "ωB97M-V": -1.16}, "agreement": "The slab's 4 methods with dispersion agree on the sign, and span 0.19 eV, or 16% of r²SCAN+rVV10's value. RPBE, without dispersion, has the same sign as r²SCAN+rVV10.", "zero_point_term_to_add_eV": {"r²SCAN+rVV10": 0.06}}, {"quantity": "reaction energy", "definition": "The energy of the path's end less that of the reactants apart. It's negative where the step releases energy. The product is the minimum in which this path ends, and may not be the lowest.", "eV": {"r²SCAN+rVV10": -2.7, "HSE06-D3(BJ)": -2.77, "rev-vdW-DF2": -2.54, "RPBE": -1.75, "ωB97M-V": -2.71}, "agreement": "The slab's 4 methods with dispersion agree on the sign, and span 0.23 eV, or 9% of r²SCAN+rVV10's value. RPBE, without dispersion, has the same sign as r²SCAN+rVV10.", "zero_point_term_to_add_eV": {"r²SCAN+rVV10": 0.08}}, {"quantity": "reaction energy to the lowest product found", "definition": "The energy of the same bond's splitting, to the lowest product of a separate search over sites and conformers, which a learned potential proposed and DFT relaxed. No path to that product was calculated. This case's series take this value. In it C124 is bonded to H127, H125, H126 and N99; Cl128 is bonded to Si85.", "eV": {"r²SCAN+rVV10": -3.6, "HSE06-D3(BJ)": -3.68, "rev-vdW-DF2": -3.36, "RPBE": -2.51, "ωB97M-V": -3.55}, "agreement": "The slab's 4 methods with dispersion agree on the sign, and span 0.32 eV, or 9% of r²SCAN+rVV10's value. RPBE, without dispersion, has the same sign as r²SCAN+rVV10."}], "rate_constants": {"about": "log₁₀ of rates in s⁻¹ over one saddle at one site, by harmonic transition-state theory. Each takes its method's energies, and r²SCAN+rVV10's quantum vibrations of the atoms that the zero-point terms cover, with those under 50 cm⁻¹ raised to that. The spread is that of the methods with dispersion. It isn't the whole error, since tunnelling, other paths, anharmonic motion and the other atoms' entropy are left out. None is given where a barrier is too low for the theory, or from a molecule that the method binds by under 3kT. They haven't been checked against measurements, and aren't rates of growth or etching.", "tables": [{"of": "From the gas over the saddle. It's for a free site and an ideal gas at 1 Torr, and holds while adsorbed molecules mostly desorb again. None is given where they would mostly fill the site.", "rates": [{"celsius": 250, "log10_per_second": {"r²SCAN+rVV10": 3.0, "HSE06-D3(BJ)": 2.2, "rev-vdW-DF2": 1.8, "RPBE": -7.2, "ωB97M-V": 1.2}, "spread_in_decades": 1.8}, {"celsius": 600, "log10_per_second": {"r²SCAN+rVV10": 2.4, "HSE06-D3(BJ)": 2.0, "rev-vdW-DF2": 1.8, "RPBE": -3.6, "ωB97M-V": 1.4}, "spread_in_decades": 1.0}]}, {"of": "From the path's start over the saddle. The molecule can desorb instead, so this doesn't rank gases by how readily they react.", "rates": [{"celsius": 25, "log10_per_second": {"r²SCAN+rVV10": -3.0, "HSE06-D3(BJ)": -5.0, "rev-vdW-DF2": -2.5, "RPBE": -6.9, "ωB97M-V": -6.1}, "spread_in_decades": 3.6}, {"celsius": 250, "log10_per_second": {"r²SCAN+rVV10": 3.5, "HSE06-D3(BJ)": 2.4, "rev-vdW-DF2": 3.8, "RPBE": 1.3, "ωB97M-V": 1.7}, "spread_in_decades": 2.1}, {"celsius": 600, "log10_per_second": {"r²SCAN+rVV10": 7.0, "HSE06-D3(BJ)": 6.3, "rev-vdW-DF2": 7.2, "RPBE": 5.7, "ωB97M-V": 5.9}, "spread_in_decades": 1.3}]}, {"of": "Backwards from the path's end over the saddle.", "rates": [{"celsius": 25, "log10_per_second": {"r²SCAN+rVV10": -28.5, "HSE06-D3(BJ)": -31.0, "rev-vdW-DF2": -27.8, "RPBE": -30.1, "ωB97M-V": -31.7}, "spread_in_decades": 3.9}, {"celsius": 250, "log10_per_second": {"r²SCAN+rVV10": -10.9, "HSE06-D3(BJ)": -12.3, "rev-vdW-DF2": -10.5, "RPBE": -11.8, "ωB97M-V": -12.7}, "spread_in_decades": 2.2}, {"celsius": 600, "log10_per_second": {"r²SCAN+rVV10": -1.4, "HSE06-D3(BJ)": -2.3, "rev-vdW-DF2": -1.2, "RPBE": -2.0, "ωB97M-V": -2.5}, "spread_in_decades": 1.3}]}]}, "states": {"about": "All of these are r²SCAN+rVV10's, unless a key names another method. An atom's number is its place in the cell, and a bonded neighbour is any atom within about 1.3 times the sum of the covalent radii, which at a saddle can be a mere contact. Energies count from the surface before the step, with any arriving gas far away. An imaginary wavenumber is from DFT's curvature along a direction that the optimiser's model gave, so its size is a lower limit. Stiff vibrations are the harmonic ones above 1300 cm⁻¹, of the atoms around the reacting bonds alone. A slab's gap and edges are those of the whole thin slab at its k-points, surface states and underside included, so they aren't the material's own. Where a molecule has no bound empty level, its LUMO is a state of its box. The dipole is the whole cell's, and is positive where its positive end is on top.", "in_order": [{"state": "the surface before the step", "is": "a minimum", "bonded_neighbours_Å": {"Si85": "N99 1.60, N79 1.70, N94 1.74", "N99": "Si85 1.60, Si72 1.68"}, "bader_charges_e": {"Si85": 3.04, "N99": -2.25}, "gap_eV": {"r²SCAN+rVV10": 2.91, "HSE06-D3(BJ)": 3.8}, "band_edges_from_the_vacuum_eV": {"r²SCAN+rVV10": {"highest_filled": -6.19, "lowest_empty": -3.28}, "HSE06-D3(BJ)": {"highest_filled": -6.75, "lowest_empty": -2.95}}, "dipole_e_Å": -1.13}, {"state": "the arriving gas", "is": "a molecule of CH₃Cl", "lengths_Å": {"Cl128–C124": 1.78}, "stiff_vibrations_per_cm": [1375, 1478, 1480, 3066, 3168, 3169], "bonded_neighbours_Å": {"C124": "H127 1.09, H126 1.09, H125 1.09, Cl128 1.78", "Cl128": "C124 1.78"}, "bader_charges_e": {"C124": 0.17, "Cl128": -0.3}, "homo_lumo_gap_eV": {"r²SCAN+rVV10": 7.02, "HSE06-D3(BJ)": 7.53}}, {"state": "the path's start", "is": "a minimum", "energy_eV": -1.16, "lengths_Å": {"Cl128–C124": 1.81, "Si85–Cl128": 2.28, "N99–C124": 3.13}, "stiff_vibrations_per_cm": [1361, 1446, 1456, 3070, 3192, 3204], "bonded_neighbours_Å": {"Si85": "N99 1.61, N79 1.73, N94 1.78, Cl128 2.28", "N99": "Si85 1.61, Si72 1.67", "C124": "H125 1.08, H126 1.09, H127 1.09, Cl128 1.81", "Cl128": "C124 1.81, Si85 2.28"}, "bader_charges_e": {"Si85": 3.11, "N99": -2.29, "C124": 0.12, "Cl128": -0.36, "sum over the atoms from the gas": 0.03}, "gap_eV": {"r²SCAN+rVV10": 2.81, "HSE06-D3(BJ)": 3.69}, "dipole_e_Å": -0.54}, {"state": "the saddle", "is": "a saddle", "energy_eV": -0.24, "lengths_Å": {"Cl128–C124": 2.31, "Si85–Cl128": 2.16, "N99–C124": 2.89}, "imaginary_wavenumber_per_cm": 408, "stiff_vibrations_per_cm": [1346, 1386, 3093, 3275, 3381], "bonded_neighbours_Å": {"Si85": "N99 1.62, N79 1.76, N94 1.78, Cl128 2.16", "N99": "Si85 1.62, Si72 1.64", "C124": "H126 1.07, H127 1.08, H125 1.08", "Cl128": "Si85 2.16"}, "bader_charges_e": {"Si85": 3.14, "N99": -2.3, "C124": 0.06, "Cl128": -0.58, "sum over the atoms from the gas": -0.16}, "gap_eV": {"r²SCAN+rVV10": 2.11, "HSE06-D3(BJ)": 3.04}, "dipole_e_Å": -0.86}, {"state": "the path's end", "is": "a minimum", "energy_eV": -2.7, "lengths_Å": {"Cl128–C124": 5.29, "Si85–Cl128": 2.04, "N99–C124": 4.93}, "stiff_vibrations_per_cm": [1460, 1486, 1504, 3005, 3071, 3112], "bonded_neighbours_Å": {"Si85": "N99 1.64, N79 1.79, N94 1.83, Cl128 2.04", "N99": "Si85 1.64, Si72 1.64", "C124": "H127 1.09, H125 1.09, H126 1.09, N101 1.48", "Cl128": "Si85 2.04"}, "bader_charges_e": {"Si85": 3.15, "N99": -2.29, "C124": 0.33, "Cl128": -0.79, "sum over the atoms from the gas": -0.35}, "gap_eV": {"r²SCAN+rVV10": 1.76, "HSE06-D3(BJ)": 2.59}, "dipole_e_Å": -1.06, "other_bonds_since_the_reactants": "N101–C124 formed"}]}, "structures": {"about": "Positions in Å of the reacting groups and the atoms that hold them, with the vacuum along +z. The minima and saddles are r²SCAN+rVV10's. The slab is periodic in its plane, so two bonded atoms may be printed a cell apart.", "the path's start": "Si72 -1.16 2.41 11.64; N79 2.01 1.43 11.58; Si85 1.36 2.27 12.93; N94 2.18 3.82 13.23; N99 -0.25 2.33 13.04; N101 -1.90 -1.38 13.05; C124 0.60 0.43 15.38; H125 -0.09 1.18 15.76; H126 0.22 -0.07 14.50; H127 0.94 -0.26 16.15; Cl128 2.09 1.31 14.86", "the saddle": "Si72 -1.16 2.46 11.61; N79 1.97 1.39 11.62; Si85 1.34 2.25 13.02; N94 2.20 3.79 13.26; N99 -0.26 2.50 12.98; N101 -1.90 -1.35 13.07; C124 -0.26 -0.12 14.22; H125 -0.91 0.69 14.54; H126 0.14 -0.11 13.23; H127 -0.09 -0.96 14.87; Cl128 1.61 1.11 14.83", "the path's end": "Si72 -1.13 2.43 11.63; N79 1.99 1.41 11.62; Si85 1.35 2.16 13.11; N94 2.18 3.79 13.22; N99 -0.27 2.33 13.03; N101 -1.95 -1.34 13.02; C124 -2.03 -2.10 14.29; H125 -2.80 -1.68 14.95; H126 -1.08 -2.04 14.82; H127 -2.27 -3.15 14.10; Cl128 1.99 1.29 14.84"}, "run_times": ["search for the step's paths with the learned potential PET-MAD and D3(BJ) (128 atoms): 1,102 s on 16 vCPUs (Intel Xeon).", "starts for a second search with the learned potential PET-MAD and D3(BJ) (128 atoms): 466 s on 8 vCPUs (AMD EPYC).", "searches for saddles and their ends with a learned potential, and not DFT (128 atoms): 29 s on one shared H100.", "single points on a second search's paths with the learned potential PET-MAD and D3(BJ) (128 atoms): 102 s on 4 vCPUs (AMD EPYC).", "r²SCAN+rVV10 relaxation, with the learned potential PET-MAD choosing the steps, 6 runs (123 to 128 atoms): 29 to 76 s each on 16 vCPUs (AMD EPYC, AMD EPYC 9755, Intel Xeon Platinum 8488C).", "r²SCAN+rVV10 single point, with a search for lower electronic states, 9 runs (123 to 128 atoms): 34 to 78 s each on 16 vCPUs (AMD EPYC, AMD EPYC 9755).", "r²SCAN+rVV10 relaxation of a molecule in the DFT code, with the learned potential PET-MAD choosing the steps (5 atoms): 14 s on 8 vCPUs (AMD EPYC).", "r²SCAN+rVV10 single point of a molecule in the DFT code, with a search for lower electronic states (5 atoms): 18 s on 8 vCPUs (AMD EPYC).", "r²SCAN+rVV10 search for saddles and their ends in the DFT code, with the learned potential PET-MAD choosing the steps (128 atoms): 1,048 s on 16 vCPUs (AMD EPYC).", "rev-vdW-DF2 single point, with a search for lower electronic states, 2 runs (123 to 128 atoms): 29 to 55 s each on 16 vCPUs (AMD EPYC, AMD EPYC 9755).", "RPBE single point, with a search for lower electronic states, 2 runs (123 to 128 atoms): 28 to 38 s each on 16 vCPUs (AMD EPYC, AMD EPYC 9755).", "HSE06-D3(BJ) single point, with a search for lower electronic states (128 atoms): 17 s on one H100.", "ωB97M-V single point, with a search for lower electronic states (128 atoms): 29 s on one H100.", "rev-vdW-DF2 single point of a molecule in the DFT code, with a search for lower electronic states (5 atoms): 15 s on 8 vCPUs (AMD EPYC).", "RPBE single point of a molecule in the DFT code, with a search for lower electronic states (5 atoms): 9 s on 8 vCPUs (AMD EPYC).", "HSE06-D3(BJ) single point of a molecule in the DFT code, with a search for lower electronic states (5 atoms): 23 s on 8 vCPUs (Intel Xeon).", "ωB97M-V single point of a molecule in the DFT code, with a search for lower electronic states (5 atoms): 50 s on 8 vCPUs (AMD EPYC).", "HSE06-D3(BJ) single point, with a search for lower electronic states (123 atoms): 13 s on one H200.", "ωB97M-V single point, with a search for lower electronic states (123 atoms): 30 s on one H200.", "rev-vdW-DF2 single points on 3 structures in the DFT code, with a search for lower electronic states (128 atoms): 95 s on 16 vCPUs (AMD EPYC).", "RPBE single points on 3 structures in the DFT code, with a search for lower electronic states (128 atoms): 57 s on 16 vCPUs (AMD EPYC).", "HSE06-D3(BJ) single points on 3 structures in the DFT code, with a search for lower electronic states (128 atoms): 38 s on one H200.", "ωB97M-V single points on 3 structures in the DFT code, with a search for lower electronic states (128 atoms): 89 s on one H100.", "r²SCAN+rVV10 force constants by finite differences in the DFT code, 4 runs (123 to 128 atoms): 378 to 751 s each on 16 vCPUs (AMD EPYC 9755, Intel Xeon 6975P-C).", "r²SCAN+rVV10 force constants by finite differences in the DFT code (5 atoms): 63 s on 8 vCPUs (AMD EPYC)."]}